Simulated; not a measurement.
{"formula": "Ti3Al2O", "space_group": "P4_132", "property": "plasma frequency and Fermi velocity", "method": {"name": "r²SCAN", "program": "The DFT code and BoltzTraP2 26.3.1", "known_error": "In our tests on 28 metals, its plasma frequencies missed the measured ones by 13% in the median and were mostly too high, most of all in the magnets Fe and FeSn, at 1.7 and 2.6 times the measured."}, "notes": ["BoltzTraP2 interpolated the bands from 182 irreducible k-points. The sums over the Fermi surface are at 300 K, without spin–orbit coupling. The plasma frequency is Drude's, unscreened. All electrons are taken to have one mean free path λ, which isn't calculated. Correlations that make electrons heavier are left out."], "structure": {"cell": {"a": 6.885}, "sites": [["Ti", "12d", 0.125, 0.2073, 0.4573], ["Al", "8c", 0.0719, 0.0719, 0.0719], ["O", "4a", 0.375, 0.375, 0.375]], "relaxed_in": "r²SCAN", "starting_structure": "a calculated one from the Alexandria database"}, "values": {"plasma_frequency_eV": 1.66, "rms_fermi_velocity_1e5_m_per_s": 1.9, "resistivity_times_mean_free_path_1e-16_ohm_m2": 37.2}, "ground_state": {"method": "r²SCAN", "program": "dft", "energy_above_hull_meV_per_atom": 0, "magnetic_order": "none"}, "run_times": {"this_property": ["r²SCAN single point with band energies, 7 runs (24 atoms, 128 k-points): from 14 s (bands at 19 k-points) to 60 s (bands at 320 k-points) on 16 vCPUs (AMD EPYC), summing to 4.5 min.", "BoltzTraP2, band interpolation and Boltzmann transport, 4 runs (24 atoms): from 2 s (7 bands, 19 irreducible k-points) to 3 s (9 bands, 182 irreducible k-points) on 4 vCPUs (Intel Xeon), summing to 10 s.", "Together these used 72 vCPU-minutes."]}}